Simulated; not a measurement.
{"formula": "MgSiO3", "space_group": "Pnma", "property": "infrared spectrum", "method": {"name": "r²SCAN, from the harmonic vibrations at Γ and the Born charges", "program": "dft", "known_error": "In our tests of r²SCAN on 200 measured infrared and Raman lines of 41 crystals, half of the frequencies were within 1.6% and nine in ten within 7%, soft ones worst, but no intensity was compared with a measurement."}, "notes": ["By symmetry, the optical modes are 7Ag + 5B1g + 7B2g + 5B3g, seen in Raman spectra alone; 9B1u + 7B2u + 9B3u, seen in infrared spectra alone; and 8Au, seen in neither.", "Only a few kinds of bond are examined in naming a mode's motion, so it may also stretch others.", "The lines are at their harmonic, transverse frequencies. Stability away from Γ wasn't calculated. Intensities are areas, averaged over directions and for a mole of the formula as it's written. A relative one has the largest as 100, and is null where symmetry forbids the line. Brackets give the direction of the field that is absorbed. Only the main shares of the kinetic energy are given.", "The remaining notes are on the crystal's structure and ground state.", "The measured crystal that matches it was made under high pressure, and may be only metastable at normal pressure.", "A real form can lie above another if it is made at high pressure or temperature. DFT can also misrank two forms, as r²SCAN puts rutile above anatase, and hcp Co above bcc.", "The gap in r²SCAN is typically 20 to 30% too narrow, by our tests."], "caution": "Some of these results are doubtful; see the notes after them.", "values": {"infrared_active_lines": 25, "strongest_line_cm-1": 489, "its_intensity_km_per_mol": 785, "total_intensity_km_per_mol": 4608, "highest_polar_longitudinal_frequency_cm-1": 945, "lines": [{"frequency_cm-1": 180, "symmetry": "B2u (∥ b)", "relative_intensity": 43, "raman_active": false, "kinetic_energy": "O 60%, Mg 34%"}, {"frequency_cm-1": 188, "symmetry": "Au", "relative_intensity": null, "raman_active": false, "kinetic_energy": "Mg 50%, O 37%"}, {"frequency_cm-1": 247, "symmetry": "Ag", "relative_intensity": null, "raman_active": true, "kinetic_energy": "O 63%, Mg 37%"}, {"frequency_cm-1": 247, "symmetry": "B3u (∥ a)", "relative_intensity": 7, "raman_active": false, "kinetic_energy": "Mg 67%, Si 19%"}, {"frequency_cm-1": 249, "symmetry": "B3g", "relative_intensity": null, "raman_active": true, "kinetic_energy": "Mg 84%, O 16%"}, {"frequency_cm-1": 264, "symmetry": "B1u (∥ c)", "relative_intensity": 3, "raman_active": false, "kinetic_energy": "Mg 74%, Si 18%"}, {"frequency_cm-1": 270, "symmetry": "Au", "relative_intensity": null, "raman_active": false, "kinetic_energy": "Mg 45%, O 36%, Si 19%"}, {"frequency_cm-1": 282, "symmetry": "Ag", "relative_intensity": null, "raman_active": true, "kinetic_energy": "Mg 78%, O 22%"}, {"frequency_cm-1": 286, "symmetry": "B2g", "relative_intensity": null, "raman_active": true, "kinetic_energy": "Mg 87%"}, {"frequency_cm-1": 300, "symmetry": "B1g", "relative_intensity": null, "raman_active": true, "kinetic_energy": "O 88%"}, {"frequency_cm-1": 302, "symmetry": "B2u (∥ b)", "relative_intensity": 14, "raman_active": false, "kinetic_energy": "Si 50%, Mg 28%, O 22%"}, {"frequency_cm-1": 321, "symmetry": "B1u (∥ c)", "relative_intensity": 38, "raman_active": false, "kinetic_energy": "Mg 51%, O 43%"}, {"frequency_cm-1": 339, "symmetry": "B2g", "relative_intensity": null, "raman_active": true, "kinetic_energy": "O 58%, Mg 42%"}, {"frequency_cm-1": 341, "symmetry": "B1g", "relative_intensity": null, "raman_active": true, "kinetic_energy": "Mg 69%, O 31%"}, {"frequency_cm-1": 347, "symmetry": "B3u (∥ a)", "relative_intensity": 27, "raman_active": false, "kinetic_energy": "Mg 50%, O 38%"}, {"frequency_cm-1": 371, "symmetry": "Au", "relative_intensity": null, "raman_active": false, "kinetic_energy": "Si 81%, O 19%"}, {"frequency_cm-1": 371, "symmetry": "B2g", "relative_intensity": null, "raman_active": true, "kinetic_energy": "Mg 60%, O 40%"}, {"frequency_cm-1": 382, "symmetry": "Ag", "relative_intensity": null, "raman_active": true, "kinetic_energy": "O 87%"}, {"frequency_cm-1": 388, "symmetry": "B3u (∥ a)", "relative_intensity": 2, "raman_active": false, "kinetic_energy": "O 51%, Mg 25%, Si 23%"}, {"frequency_cm-1": 388, "symmetry": "Au", "relative_intensity": null, "raman_active": false, "kinetic_energy": "Si 55%, O 45%"}, {"frequency_cm-1": 392, "symmetry": "Ag", "relative_intensity": null, "raman_active": true, "kinetic_energy": "Mg 62%, O 38%"}, {"frequency_cm-1": 427, "symmetry": "B3u (∥ a)", "relative_intensity": 29, "raman_active": false, "kinetic_energy": "O 64%, Si 33%"}, {"frequency_cm-1": 436, "symmetry": "B1g", "relative_intensity": null, "raman_active": true, "kinetic_energy": "O 88%"}, {"frequency_cm-1": 440, "symmetry": "B1u (∥ c)", "relative_intensity": 21, "raman_active": false, "kinetic_energy": "O 50%, Si 39%"}, {"frequency_cm-1": 442, "symmetry": "B2u (∥ b)", "relative_intensity": 90, "raman_active": false, "kinetic_energy": "Si 75%, O 21%", "motion": "stretches Si–O"}, {"frequency_cm-1": 443, "symmetry": "B3g", "relative_intensity": null, "raman_active": true, "kinetic_energy": "O 84%, Mg 16%"}, {"frequency_cm-1": 472, "symmetry": "B1u (∥ c)", "relative_intensity": 7, "raman_active": false, "kinetic_energy": "O 57%, Si 23%, Mg 19%"}, {"frequency_cm-1": 478, "symmetry": "B2u (∥ b)", "relative_intensity": 15, "raman_active": false, "kinetic_energy": "O 46%, Si 44%", "motion": "stretches Si–O"}, {"frequency_cm-1": 488, "symmetry": "Au", "relative_intensity": null, "raman_active": false, "kinetic_energy": "O 71%, Si 27%", "motion": "stretches Si–O"}, {"frequency_cm-1": 489, "symmetry": "B3u (∥ a)", "relative_intensity": 100, "raman_active": false, "kinetic_energy": "Si 52%, O 47%", "motion": "stretches Si–O"}, {"frequency_cm-1": 502, "symmetry": "B1u (∥ c)", "relative_intensity": 85, "raman_active": false, "kinetic_energy": "O 59%, Si 35%", "motion": "stretches Si–O"}, {"frequency_cm-1": 502, "symmetry": "Ag", "relative_intensity": null, "raman_active": true, "kinetic_energy": "O 90%"}, {"frequency_cm-1": 509, "symmetry": "B2g", "relative_intensity": null, "raman_active": true, "kinetic_energy": "O 92%"}, {"frequency_cm-1": 510, "symmetry": "B3g", "relative_intensity": null, "raman_active": true, "kinetic_energy": "O 100%", "motion": "stretches Si–O"}, {"frequency_cm-1": 523, "symmetry": "B1g", "relative_intensity": null, "raman_active": true, "kinetic_energy": "O 99%", "motion": "stretches Si–O"}, {"frequency_cm-1": 534, "symmetry": "B3u (∥ a)", "relative_intensity": 6, "raman_active": false, "kinetic_energy": "O 64%, Mg 20%, Si 15%"}, {"frequency_cm-1": 542, "symmetry": "Ag", "relative_intensity": null, "raman_active": true, "kinetic_energy": "O 100%", "motion": "stretches Si–O"}, {"frequency_cm-1": 566, "symmetry": "B1u (∥ c)", "relative_intensity": 0, "raman_active": false, "kinetic_energy": "O 93%"}, {"frequency_cm-1": 598, "symmetry": "B1u (∥ c)", "relative_intensity": 25, "raman_active": false, "kinetic_energy": "Si 77%, O 20%", "motion": "stretches Si–O"}, {"frequency_cm-1": 601, "symmetry": "B2u (∥ b)", "relative_intensity": 18, "raman_active": false, "kinetic_energy": "Si 87%", "motion": "stretches Si–O"}, {"frequency_cm-1": 609, "symmetry": "Au", "relative_intensity": null, "raman_active": false, "kinetic_energy": "Si 96%", "motion": "stretches Si–O"}, {"frequency_cm-1": 624, "symmetry": "B2g", "relative_intensity": null, "raman_active": true, "kinetic_energy": "O 99%"}, {"frequency_cm-1": 630, "symmetry": "B3g", "relative_intensity": null, "raman_active": true, "kinetic_energy": "O 100%"}, {"frequency_cm-1": 656, "symmetry": "Ag", "relative_intensity": null, "raman_active": true, "kinetic_energy": "O 99%"}, {"frequency_cm-1": 662, "symmetry": "Au", "relative_intensity": null, "raman_active": false, "kinetic_energy": "O 93%", "motion": "stretches Si–O"}, {"frequency_cm-1": 663, "symmetry": "B2g", "relative_intensity": null, "raman_active": true, "kinetic_energy": "O 98%"}, {"frequency_cm-1": 683, "symmetry": "B3u (∥ a)", "relative_intensity": 7, "raman_active": false, "kinetic_energy": "O 55%, Si 40%", "motion": "stretches Si–O"}, {"frequency_cm-1": 706, "symmetry": "B2u (∥ b)", "relative_intensity": 2, "raman_active": false, "kinetic_energy": "O 92%", "motion": "stretches Si–O"}, {"frequency_cm-1": 716, "symmetry": "B1u (∥ c)", "relative_intensity": 0, "raman_active": false, "kinetic_energy": "Si 65%, O 24%"}, {"frequency_cm-1": 736, "symmetry": "B2u (∥ b)", "relative_intensity": 15, "raman_active": false, "kinetic_energy": "O 97%", "motion": "stretches Si–O"}, {"frequency_cm-1": 748, "symmetry": "Au", "relative_intensity": null, "raman_active": false, "kinetic_energy": "O 96%", "motion": "stretches Si–O"}, {"frequency_cm-1": 763, "symmetry": "B3u (∥ a)", "relative_intensity": 18, "raman_active": false, "kinetic_energy": "O 70%, Si 27%", "motion": "stretches Si–O"}, {"frequency_cm-1": 784, "symmetry": "B3u (∥ a)", "relative_intensity": 0, "raman_active": false, "kinetic_energy": "Si 51%, O 49%"}, {"frequency_cm-1": 785, "symmetry": "B1u (∥ c)", "relative_intensity": 15, "raman_active": false, "kinetic_energy": "O 96%", "motion": "stretches Si–O"}, {"frequency_cm-1": 799, "symmetry": "B1g", "relative_intensity": null, "raman_active": true, "kinetic_energy": "O 93%", "motion": "stretches Si–O"}, {"frequency_cm-1": 838, "symmetry": "B2g", "relative_intensity": null, "raman_active": true, "kinetic_energy": "O 100%", "motion": "stretches Si–O"}, {"frequency_cm-1": 862, "symmetry": "B3g", "relative_intensity": null, "raman_active": true, "kinetic_energy": "O 100%", "motion": "stretches Si–O"}]}, "structure": {"cell": {"a": 4.933, "b": 6.899, "c": 4.774}, "sites": [["Mg", "4c", 0.0576, 0.25, 0.4849], ["Si", "4a", 0, 0, 0], ["O", "4c", 0.466, 0.25, 0.6034], ["O", "8d", 0.2015, 0.5534, 0.6965]], "relaxed_in": "r²SCAN", "starting_structure": "a measured one from the Crystallography Open Database"}, "ground_state": {"method": "r²SCAN", "program": "dft", "energy_above_hull_meV_per_atom": 201, "magnetic_order": "none"}, "notes_on_the_results": {"notes": ["The second strongest line, at 442 cm⁻¹, is 90% as strong as the strongest, so a small error could make them change places.", "The Born charges, as means over directions and each element's atoms, are 2.16 for Mg, 3.96 for Si and −2.04 for O. A line's dipole needn't follow from the mean Born charges, since their principal values run from −2.74 to −1.60 for O.", "The remaining notes are on the crystal's structure and ground state.", "The crystal lies 201 meV per atom above another structure of this formula, a measured one (COD 1548551) in space group P2_1/c."]}, "run_times": {"this_property": ["r²SCAN DFPT Γ-point phonons, permittivity and Born charges with their ground state (20 atoms, 72 k-points, further k-points of its own for the field's response): 28 s on 16 vCPUs (AMD EPYC)."]}}